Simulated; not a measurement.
{"formula": "YAlSe3", "space_group": "Cm", "property": "band gap", "method": {"name": "HSE06, without phonons or spin–orbit coupling, but for the values that name the coupling", "program": "dft", "known_error": "In our tests on 150 semiconductors to which it gave 1 to 4 eV, HSE06 missed the measured gap by 0.3 eV on average, and was up to about 1 eV too narrow in ionic ones."}, "notes": ["HSE06's band edges were sought on its k-mesh, at points where the ground state's bands lie at or near their edges, and where its own levels pointed to a narrower gap. So a place that symmetry doesn't fix is usually taken from those bands, and is only rough.", "In our tests on 16 gaps under 4 eV, HSE06 with the coupling was 0.2 eV narrower than measured on average, and it can be 1 eV narrower in an ionic crystal.", "Coordinates of k are in the reciprocal axes of the conventional cell."], "caution": "The crystal's structure or ground state is in some doubt; see the notes after the results.", "structure": {"cell": {"a": 21.001, "b": 3.839, "c": 6.574, "beta": 99.6}, "sites": [["Y", "2a", 0, 0, 0], ["Y", "2a", 0.1408, 0, 0.5755], ["Al", "2a", 0.4343, 0, 0.4286], ["Al", "2a", 0.7072, 0, 0.0727], ["Se", "2a", 0.2494, 0, 0.9222], ["Se", "2a", 0.4197, 0, 0.7745], ["Se", "2a", 0.5434, 0, 0.3461], ["Se", "2a", 0.5974, 0, 0.8756], ["Se", "2a", 0.7212, 0, 0.4352], ["Se", "2a", 0.8911, 0, 0.2347]], "relaxed_in": "r²SCAN+rVV10", "starting_structure": "a calculated one from the Alexandria database"}, "values": {"band_gap_eV": 2.03, "gap_type": "indirect", "valence_top_at": "near k = (0, 0.04, 0)", "conduction_bottom_at": "zone-boundary point k = (1, 0, 0)", "least_direct_gap_eV": 2.07, "least_direct_gap_at": "Γ", "band_gap_with_spin_orbit_eV": 1.97}, "ground_state": {"method": "r²SCAN+rVV10", "program": "dft", "energy_above_hull_meV_per_atom": 34, "band_gap_eV": 1.57, "magnetic_order": "none"}, "notes_on_the_results": {"notes": ["The gap with spin–orbit coupling is HSE06's, less the 0.06 eV that the coupling takes from the gap in r²SCAN on this structure.", "The remaining notes are on the crystal's structure and ground state.", "Another structure of this formula, one from Alexandria in space group Pm, lies 9 meV per atom below the crystal."]}, "run_times": {"this_property": ["HSE06 single point with band energies (10 atoms, 36 k-points, bands at 4 k-points): 26 s on 16 vCPUs (AMD EPYC).", "r²SCAN single point, 2 runs (10 atoms): 8 s (36 k-points) and 17 s (160 k-points) on 4 vCPUs (AMD EPYC).", "r²SCAN single point with band energies (10 atoms, 36 k-points, bands at 98 k-points): 11 s on 16 vCPUs (AMD EPYC).", "r²SCAN single point with band energies, 2 runs (10 atoms, 36 k-points): 8 s (bands at 10 k-points) and 13 s (bands at 20 k-points) on 4 vCPUs (AMD EPYC).", "r²SCAN+SOC single point with band energies (10 atoms, 36 k-points, with a search for the band edges over many further k-points): 42 s on 16 vCPUs (AMD EPYC).", "Together these used 24 vCPU-minutes.", "Of these, the runs added for a study of the band edges with spin–orbit coupling (methods run: r²SCAN, r²SCAN+SOC) used 17 vCPU-minutes.", "A calculation may also rest on runs that weren't added for it."]}}